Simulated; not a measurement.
{"series": "The ions of MCpBr2, in the gas", "what_changes": "the central atom, M", "about": "These values are gathered from the members' own records, and the series may have further members that aren't given here. A pair of members is compared in the methods that have both. The methods disagree on it if two put it in opposite orders, each by more than any stated margin, and it's otherwise too close to tell if one is within that margin. Signs are counted likewise. A percentage is null where the mean size is within the margin. Agreement between methods doesn't show that they're right.", "quantities": [{"quantity": "the vertical ionisation energy, in eV", "methods_and_checks": ["Single points in PySCF, in a triple-zeta basis with diffuse functions (quadruple zeta for CCSD(T)), on ωB97X-D3(BJ) structures, with a shared spin–orbit shift and, unless the value is vertical, zero-point energy. A member may never have been made. The check that follows covers only the members that are marked as within it. On 24 measured vertical ionisation energies of transition metals' compounds (d⁰ and d¹⁰ halides and oxides, metallocenes and two carbonyls), ωB97M-V is off by a mean of 0.22 eV (2.3%), which passes the limit of 5% that was set beforehand, as do its trends."], "members": [{"member": "TiCpBr2", "note": "ωB97M-V is 0.37 eV from CCSD(T) for this value, so the main value is unsure. CCSD(T) is unsure, since its triples move it by 0.63 eV for this value.", "ωB97M-V": 7.96, "PBE0-D3(BJ)": 7.74, "r²SCAN-D4": 7.49, "B2GP-PLYP-D3(BJ)": 7.39, "CCSD(T)": 7.58}, {"member": "ZrCpBr2", "ωB97M-V": 6.95, "PBE0-D3(BJ)": 6.89, "r²SCAN-D4": 6.88, "B2GP-PLYP-D3(BJ)": 6.83, "CCSD(T)": 6.92}, {"member": "HfCpBr2", "ωB97M-V": 6.77, "PBE0-D3(BJ)": 6.76, "r²SCAN-D4": 6.84, "B2GP-PLYP-D3(BJ)": 6.7, "CCSD(T)": 6.76}, {"member": "MoCpBr2", "ωB97M-V": 7.6, "PBE0-D3(BJ)": 7.42, "r²SCAN-D4": 7.25, "B2GP-PLYP-D3(BJ)": 7.28, "CCSD(T)": 7.44}], "agreement": {"margin": 0.05, "all methods": {"on_each_member's_sign": {"agree": 4, "disagree": 0}, "on_each_pair's_order": {"agree": 5, "disagree": 0, "too_close_to_tell": 1}}, "PBE0-D3(BJ) against ωB97M-V": {"on_each_member's_sign": {"agree": 4, "disagree": 0}, "on_each_pair's_order": {"agree": 6, "disagree": 0}, "mean_difference": -0.117, "mean_absolute_difference_as_percent_of_the_mean_size": 1.6, "mean_absolute_difference_in_changes_between_members_as_percent_of_their_mean_size": 17.8}, "r²SCAN-D4 against ωB97M-V": {"on_each_member's_sign": {"agree": 4, "disagree": 0}, "on_each_pair's_order": {"agree": 5, "disagree": 0, "too_close_to_tell": 1}, "mean_difference": -0.205, "mean_absolute_difference_as_percent_of_the_mean_size": 3.3, "mean_absolute_difference_in_changes_between_members_as_percent_of_their_mean_size": 45.0}, "B2GP-PLYP-D3(BJ) against ωB97M-V": {"on_each_member's_sign": {"agree": 4, "disagree": 0}, "on_each_pair's_order": {"agree": 6, "disagree": 0}, "mean_difference": -0.27, "mean_absolute_difference_as_percent_of_the_mean_size": 3.7, "mean_absolute_difference_in_changes_between_members_as_percent_of_their_mean_size": 40.3}, "CCSD(T) against ωB97M-V": {"on_each_member's_sign": {"agree": 4, "disagree": 0}, "on_each_pair's_order": {"agree": 6, "disagree": 0}, "mean_difference": -0.145, "mean_absolute_difference_as_percent_of_the_mean_size": 2.0, "mean_absolute_difference_in_changes_between_members_as_percent_of_their_mean_size": 29.4}}}, {"quantity": "the adiabatic ionisation energy, in eV", "methods_and_checks": ["Single points in PySCF, in a triple-zeta basis with diffuse functions (quadruple zeta for CCSD(T)), on ωB97X-D3(BJ) structures, with a shared spin–orbit shift and, unless the value is vertical, zero-point energy. A member may never have been made. Each ion has the lowest form that any start reached. Other isomers weren't searched for, and may lie lower. The check that follows covers only the members that are marked as within it. On 23 measured adiabatic ionisation energies of transition metals' compounds (small oxides, carbonyls, Cp compounds and three monofluorides), ωB97M-V is off by a mean of 0.22 eV (2.9%), which passes the limit of 5% that was set beforehand, as do its trends."], "members": [{"member": "TiCpBr2", "ωB97M-V": 7.85, "PBE0-D3(BJ)": 7.65, "r²SCAN-D4": 7.44, "B2GP-PLYP-D3(BJ)": 7.33, "CCSD(T)": 7.51}, {"member": "ZrCpBr2", "ωB97M-V": 6.89, "PBE0-D3(BJ)": 6.82, "r²SCAN-D4": 6.84, "B2GP-PLYP-D3(BJ)": 6.78, "CCSD(T)": 6.88}, {"member": "HfCpBr2", "ωB97M-V": 6.69, "PBE0-D3(BJ)": 6.67, "r²SCAN-D4": 6.75, "B2GP-PLYP-D3(BJ)": 6.64, "CCSD(T)": 6.71}, {"member": "MoCpBr2", "ωB97M-V": 7.34, "PBE0-D3(BJ)": 7.17, "r²SCAN-D4": 7.05, "B2GP-PLYP-D3(BJ)": 7.03, "CCSD(T)": 7.21}], "agreement": {"margin": 0.05, "all methods": {"on_each_member's_sign": {"agree": 4, "disagree": 0}, "on_each_pair's_order": {"agree": 6, "disagree": 0}}, "PBE0-D3(BJ) against ωB97M-V": {"on_each_member's_sign": {"agree": 4, "disagree": 0}, "on_each_pair's_order": {"agree": 6, "disagree": 0}, "mean_difference": -0.115, "mean_absolute_difference_as_percent_of_the_mean_size": 1.6, "mean_absolute_difference_in_changes_between_members_as_percent_of_their_mean_size": 16.3}, "r²SCAN-D4 against ωB97M-V": {"on_each_member's_sign": {"agree": 4, "disagree": 0}, "on_each_pair's_order": {"agree": 6, "disagree": 0}, "mean_difference": -0.172, "mean_absolute_difference_as_percent_of_the_mean_size": 2.8, "mean_absolute_difference_in_changes_between_members_as_percent_of_their_mean_size": 42.0}, "B2GP-PLYP-D3(BJ) against ωB97M-V": {"on_each_member's_sign": {"agree": 4, "disagree": 0}, "on_each_pair's_order": {"agree": 6, "disagree": 0}, "mean_difference": -0.247, "mean_absolute_difference_as_percent_of_the_mean_size": 3.4, "mean_absolute_difference_in_changes_between_members_as_percent_of_their_mean_size": 41.0}, "CCSD(T) against ωB97M-V": {"on_each_member's_sign": {"agree": 4, "disagree": 0}, "on_each_pair's_order": {"agree": 6, "disagree": 0}, "mean_difference": -0.115, "mean_absolute_difference_as_percent_of_the_mean_size": 1.7, "mean_absolute_difference_in_changes_between_members_as_percent_of_their_mean_size": 30.5}}}, {"quantity": "the adiabatic electron affinity, in eV", "methods_and_checks": ["Single points in PySCF, in a triple-zeta basis with diffuse functions (quadruple zeta for CCSD(T)), on ωB97X-D3(BJ) structures, with a shared spin–orbit shift and, unless the value is vertical, zero-point energy. A member may never have been made. Each ion has the lowest form that any start reached. Other isomers weren't searched for, and may lie lower. The check that follows covers only the members that are marked as within it. On 36 measured adiabatic electron affinities of transition metals' compounds (mostly oxides and carbonyls, with only two halides), ωB97M-V is off by a mean of 0.20 eV (9.8%), which passes the limit of 12% that was set beforehand, as do its trends."], "members": [{"member": "TiCpBr2", "ωB97M-V": 1.78, "PBE0-D3(BJ)": 1.63, "r²SCAN-D4": 1.54, "B2GP-PLYP-D3(BJ)": 1.5, "CCSD(T)": 1.54}, {"member": "ZrCpBr2", "note": "The singlet of ZrCpBr2⁻ lies too close to its triplet to be sure of its spin.", "ωB97M-V": 1.12, "PBE0-D3(BJ)": 1.14, "r²SCAN-D4": 1.15, "B2GP-PLYP-D3(BJ)": 1.02, "CCSD(T)": 1.09}, {"member": "HfCpBr2", "note": "The methods disagree on the spin of HfCpBr2⁻: the triplet is lower in PBE0-D3(BJ) and r²SCAN-D4, by up to 0.10 eV. The relaxed HfCpBr2⁻ is taken as the singlet in every method.", "ωB97M-V": 0.82, "PBE0-D3(BJ)": 0.77, "r²SCAN-D4": 0.75, "B2GP-PLYP-D3(BJ)": 0.86, "CCSD(T)": 0.94}, {"member": "MoCpBr2", "ωB97M-V": 1.91, "PBE0-D3(BJ)": 1.74, "r²SCAN-D4": 1.72, "B2GP-PLYP-D3(BJ)": 1.87, "CCSD(T)": 1.94}], "agreement": {"margin": 0.05, "all methods": {"on_each_member's_sign": {"agree": 4, "disagree": 0}, "on_each_pair's_order": {"agree": 6, "disagree": 0}}, "PBE0-D3(BJ) against ωB97M-V": {"on_each_member's_sign": {"agree": 4, "disagree": 0}, "on_each_pair's_order": {"agree": 6, "disagree": 0}, "mean_difference": -0.0875, "mean_absolute_difference_as_percent_of_the_mean_size": 6.9, "mean_absolute_difference_in_changes_between_members_as_percent_of_their_mean_size": 17.0}, "r²SCAN-D4 against ωB97M-V": {"on_each_member's_sign": {"agree": 4, "disagree": 0}, "on_each_pair's_order": {"agree": 6, "disagree": 0}, "mean_difference": -0.118, "mean_absolute_difference_as_percent_of_the_mean_size": 9.4, "mean_absolute_difference_in_changes_between_members_as_percent_of_their_mean_size": 23.7}, "B2GP-PLYP-D3(BJ) against ωB97M-V": {"on_each_member's_sign": {"agree": 4, "disagree": 0}, "on_each_pair's_order": {"agree": 6, "disagree": 0}, "mean_difference": -0.095, "mean_absolute_difference_as_percent_of_the_mean_size": 8.2, "mean_absolute_difference_in_changes_between_members_as_percent_of_their_mean_size": 26.0}, "CCSD(T) against ωB97M-V": {"on_each_member's_sign": {"agree": 4, "disagree": 0}, "on_each_pair's_order": {"agree": 6, "disagree": 0}, "mean_difference": -0.03, "mean_absolute_difference_as_percent_of_the_mean_size": 7.5, "mean_absolute_difference_in_changes_between_members_as_percent_of_their_mean_size": 29.0}}}, {"quantity": "the peak of the total cross section for ionisation by electrons, in Å²", "methods_and_checks": ["The binary-encounter-Bethe (BEB) model, on PySCF's Hartree–Fock orbitals with its threshold moved to DFT's ionisation energy, or on G₀W₀'s levels from ωB97X-D3(BJ). Both have core potentials beyond Ne. On 1 measured peak cross section of a transition metal's compound, BEB on Hartree–Fock's levels is off by 0.30 Å² (2.0%), but that is too few to judge."], "members": [{"member": "TiCpBr2", "BEB on Hartree–Fock's levels": 21.3, "BEB on G₀W₀'s levels": 23.9}, {"member": "ZrCpBr2", "BEB on Hartree–Fock's levels": 22.5, "BEB on G₀W₀'s levels": 25.3}, {"member": "HfCpBr2", "BEB on Hartree–Fock's levels": 22.4, "BEB on G₀W₀'s levels": 25.2}, {"member": "MoCpBr2", "BEB on Hartree–Fock's levels": 22.6, "BEB on G₀W₀'s levels": 26.3}], "agreement": {"BEB on G₀W₀'s levels against BEB on Hartree–Fock's levels": {"on_each_member's_sign": {"agree": 4, "disagree": 0}, "on_each_pair's_order": {"agree": 6, "disagree": 0}, "mean_difference": 2.97, "mean_absolute_difference_as_percent_of_the_mean_size": 13.4, "mean_absolute_difference_in_changes_between_members_as_percent_of_their_mean_size": 82.5}}}, {"quantity": "the mean static electronic polarisability, in Å³", "methods_and_checks": ["ωB97M-V without its VV10 term, in PySCF, with all electrons in x2c-TZVPPall and diffuse functions. The polarisability is the electronic part alone, from the dipole in small static fields. The check that follows covers only the members that are marked as within it. On 16 measured polarisabilities (of hydrides, halides, three metallocenes and OsO4), ωB97M-V is off by a mean of 0.31 Å³ (3.6%), which passes the limit of 6% that was set beforehand, as do its trends."], "members": [{"member": "TiCpBr2", "ωB97M-V": 19.0}, {"member": "ZrCpBr2", "ωB97M-V": 20.1}, {"member": "HfCpBr2", "ωB97M-V": 19.9}, {"member": "MoCpBr2", "ωB97M-V": 20.3}]}]}